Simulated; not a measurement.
{"formula": "TmZn", "space_group": "Pm-3m", "property": "the elastic constants, and the bulk, shear and Young's moduli", "method": {"name": "small strains, starting from the crystal as relaxed in LAK", "program": "VASP 6.6.1", "run_in": "LAK", "as_run": ["VASP strained the relaxed crystal, in LAK."], "in_general": "The cell is strained slightly along each independent direction, its atoms are relaxed, and the elastic constants are read from the stresses, in the ground state's own method and magnetic order. The moduli are Hill's means for a dense polycrystal at 0 K. They say how a perfect crystal gives at first, and nothing of when it yields or breaks. Our DFT code, VASP or ABINIT gives the forces and stresses, and our own scripts fit the constants to them. Outside our DFT code they also relax the atoms, and they correct VASP's stress for its cutoff.", "caveats": ["Our PAW files hold the 4f electrons of Tm in the core, as those of a trivalent ion, so its 4f moments and levels are left out unless a method treats that shell by name."]}, "notes": ["VASP strained the relaxed crystal, in LAK."], "structure": {"cell": {"a": 3.549}, "sites": [["Tm", "1a", 0, 0, 0], ["Zn", "1b", 0.5, 0.5, 0.5]], "relaxed_in": "LAK", "starting_structure": "a measured one from the Crystallography Open Database"}, "values": {"bulk_modulus_in_GPa": 69, "shear_modulus_in_GPa": 43, "Young's_modulus_in_GPa": 107}, "notes_on_the_results": {"notes": ["Elastic constants in GPa (atoms relaxed under strains of about 2%): C₁₁ = 106, C₁₂ = 50.7, C₄₄ = 57.7.", "A polycrystal, by Hill's mean: bulk modulus 69.1 GPa, shear modulus 42.9 GPa, Young's modulus 107 GPa, Poisson's ratio 0.24."]}, "run_times": {"this_calculation": ["The learned potential PET-OMat, finite-difference Hessian to precondition DFT's relaxation, 2 runs (2 atoms): 1 s each on 4 vCPUs (Intel Xeon).", "VASP, LAK relaxation in a fixed cell for the elastic constants, 2 runs (2 atoms, 23×23×23 k-mesh, 1 step): 7.0 to 17 min each on 16 vCPUs (AMD EPYC).", "Together these used 6.5 vCPU-hours."]}}